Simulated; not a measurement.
{"formula": "Sr3Ta2O8", "space_group": "C2/c", "property": "elastic stiffness", "method": {"name": "r²SCAN, from the stresses under strains of about 1% with the atoms relaxed, at 0 K", "program": "dft", "known_error": "In our tests of r²SCAN on semiconductors and insulators without moments, the bulk modulus was typically 6% from the measured one (167 crystals), and the shear modulus 4%, mostly too high (57)."}, "notes": ["The constants are the independent ones, in Voigt's notation, with x along a and y in the plane of a and b.", "The first three moduli are a polycrystal's, as Hill's means of Reuss's and Voigt's bounds, and they give the sound speeds and the Debye temperature. The hydrostatic bulk modulus is a single crystal's, in the limit of zero pressure. The minimum conductivity is Cahill's estimate of what vibrations alone would carry in the same solid fully disordered, at high temperature, and isn't the crystal's.", "An elastically stable crystal can still have unstable vibrations.", "The values leave out spin–orbit coupling.", "The remaining notes are on the crystal's structure and ground state.", "In a wide-gap oxide of Ti, V, Nb, Ta, Mo or W, the gap in r²SCAN is typically 0 to 15% below the measured edge of absorption, by our tests."], "caution": "The crystal's structure or ground state is in some doubt; see the notes after the results.", "values": {"bulk_modulus_GPa": 95.0, "shear_modulus_GPa": 39.2, "young_modulus_GPa": 103, "poisson_ratio": 0.32, "elastically_stable": true, "elastic_constants_GPa": {"C11": 129, "C12": 80.9, "C13": 55.2, "C22": 158, "C23": 81.4, "C33": 163, "C44": 38.1, "C55": 50.3, "C66": 42.9, "C15": -21.7, "C25": 7.7, "C35": -11.6, "C46": 3.3}, "density_g_per_cm3": 6.29, "hydrostatic_bulk_modulus_GPa": 91.7, "bulk_modulus_bounds_GPa": [91.7, 98.2], "shear_modulus_bounds_GPa": [36.7, 41.7], "universal_anisotropy_index": 0.75, "bulk_over_shear_modulus": 2.42, "young_moduli_along_x_y_z_GPa": [74.1, 80.6, 115], "linear_compressibilities_along_x_y_z_per_TPa": [5.93, 1.2, 3.77], "longitudinal_sound_speed_km_per_s": 4.84, "transverse_sound_speed_km_per_s": 2.5, "mean_sound_speed_km_per_s": 2.8, "debye_temperature_K": 335, "minimum_lattice_thermal_conductivity_W_per_m_K": 0.89}, "structure": {"cell": {"a": 9.883, "b": 9.081, "c": 9.608, "beta": 112.71}, "sites": [["Sr", "4e", 0, 0.2392, 0.25], ["Sr", "8f", 0.1845, 0.0535, 0.0028], ["Ta", "8f", 0.0669, 0.3571, 0.6227], ["O", "8f", -0.0468, 0.4498, 0.0867], ["O", "8f", 0.0554, 0.1774, 0.521], ["O", "8f", 0.1199, 0.2914, 0.846], ["O", "8f", 0.231, 0.0882, 0.2969]], "relaxed_in": "r²SCAN", "starting_structure": "a calculated one from the Materials Project"}, "ground_state": {"method": "r²SCAN", "program": "dft", "energy_above_hull_meV_per_atom": 68, "magnetic_order": "none"}, "notes_on_the_results": {"notes": ["The remaining notes are on the crystal's structure and ground state.", "The crystal's relaxation moved far from the starting structure."]}, "run_times": {"this_property": ["r²SCAN relaxation in a fixed cell for the elastic constants, 8 runs (26 atoms, 48 k-points): from 42 s (6 steps) to 3.2 min (5 steps) on 4 vCPUs, summing to 11 min.", "r²SCAN relaxation in a fixed cell for the elastic constants (26 atoms, 48 k-points, 3 steps): 9 s on 16 vCPUs (AMD EPYC).", "Together these used 47 vCPU-minutes."]}}